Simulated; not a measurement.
{"formula": "Rb2Se2O7", "space_group": "C2/c", "property": "pair of antisites", "of": {"defect": "O and Se on each other's sites", "ends_as": "another defect, in which an exchanged atom lies far from the site that it was given", "charge": 0}, "method": {"name": "r²SCAN supercell, relaxed in a fixed cell", "program": "dft", "known_error": "It wasn't checked against measurement; in our tests larger cells changed it by up to 0.52 eV, and may change it by more where the two atoms aren't neighbours or leave their sites."}, "notes": ["Two nearby atoms of unlike elements, from among O and Se, were exchanged in a supercell of 66 atoms that repeats every 10.6 Å, and all atoms were relaxed in the fixed cell.", "Only the neutral defect was calculated, though in a crystal with a gap a charged one may cost less.", "An element's sites are numbered in the order in which the structure lists them.", "The remaining notes are on the crystal's structure and ground state.", "The gap in r²SCAN is typically 20 to 30% too narrow, by our tests."], "caution": "Some of these results are doubtful; see the notes after them.", "values": {"energy_to_exchange_two_nearby_atoms_eV": 5.04}, "structure": {"cell": {"a": 13.161, "b": 7.807, "c": 7.807, "beta": 94.01}, "sites": [["Rb", "8f", 0.1453, 0.1457, 0.3601], ["Se", "8f", 0.1046, 0.3232, 0.8645], ["O", "4e", 0, 0.5656, 0.25], ["O", "8f", 0.0561, 0.2066, 0.0101], ["O", "8f", 0.1574, 0.2062, 0.7239], ["O", "8f", 0.1729, 0.4837, 0.9343]], "relaxed_in": "r²SCAN", "starting_structure": "a calculated one from the Materials Project"}, "ground_state": {"method": "r²SCAN", "program": "dft", "energy_above_hull_meV_per_atom": 0, "magnetic_order": "none"}, "notes_on_the_results": {"notes": ["The cheapest pair that stays exchanged is O1–Se (1.81 Å), whose exchange takes 5.04 eV.", "The exchanged Se ends 0.8 Å and the exchanged O ends 1.3 Å from the site that it was given, so the energy is that of what the swap turns into, and not of a plain pair of antisites. The distances that shorten by 0.4 Å or more, to under 3.6 Å, are 1 O–Se from 2.63 to 1.66 Å, 1 O–Rb from 5.19 to 2.84 Å, 1 O–Rb from 3.58 to 3.01 Å, 1 O–Rb from 5.28 to 3.07 Å, 1 O–Rb from 4.96 to 3.12 Å, 1 O–Rb from 4.11 to 3.16 Å and 16 more, which may include new bonds. In all, 3 O and 1 Se move by 0.8 to 2.6 Å.", "The crystal's gap in r²SCAN is 4.07 eV, and the swap leaves 7.0 electrons in it, about 0.6 eV above the valence band, and 1.0 electrons in it, about 1.4 eV above the valence band, and 1.0 electrons in it, about 1.8 eV above the valence band, and 1.0 empty states in it, about 2.8 eV above the valence band, and 1.0 empty states in it, about 3.4 eV above the valence band. Further filled levels lie up to about 0.2 eV above the valence band.", "A learned potential (PET-OMat) finds the crystal itself ready to distort, which may be its own error, so DFT started from the undistorted crystal. Other minima weren't looked for, and one may be lower. Also relaxed: O4–Se (1.61 Å), 1.80 eV higher; O3–Se (1.62 Å), 2.11 eV higher. O2–Se (1.62 Å) and O2–Se (3.60 Å) don't count, since on relaxing one of the two atoms goes back to its own site. But the exchange of O2–Se (1.62 Å) then leaves another defect, with an atom of O 1.0 Å from the nearest O site. That takes only about 2.8 eV, on the relaxation's k-points and with no further check, so the crystal may disorder more easily than its swap suggests. The relaxation kept any symmetry that the pair has, which may be all that stops its atoms from going back.", "The remaining notes are on the crystal's structure and ground state.", "Learned potentials relaxed some other structures of this formula and put them higher, and DFT didn't calculate them, so one may still be lower."]}, "run_times": {"this_property": ["The learned potential PET-OMat, relaxations of a supercell with an antisite pair, 2 runs (66 atoms): 1.8 min (4 defect positions) and 2.2 min (1 defect position) on 16 vCPUs (AMD EPYC).", "r²SCAN relaxation in a fixed cell, 8 runs (66 atoms, 8 k-points): from 50 s (6 steps) to 4.7 min (55 steps) on 16 vCPUs (AMD EPYC), summing to 21 min.", "r²SCAN single point, 13 runs (66 atoms, spin-polarised): from 30 s to 85 s (both of those: 8 k-points) on 16 vCPUs, summing to 10 min.", "r²SCAN single point, 2 runs (22 atoms): 16 s (24 k-points) and 34 s (36 k-points) on 4 vCPUs (AMD EPYC).", "Together these used 9.4 vCPU-hours.", "Its runs, timed or not, include those on the perfect crystal."]}}